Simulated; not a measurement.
{"formula": "RbPbClF2", "space_group": "Cmcm", "property": "orbital make-up of the electronic states", "method": {"name": "r²SCAN, with Löwdin's projections of the states", "program": "our DFT code", "known_error": "In our tests on 61 crystals, our DFT code and VASP agreed within 0.05 eV on a centre and 1 point on a share nine times in ten, but another choice of orbitals often changes a share by 10 to 60% of itself, and typically moves a centre by 0.1 eV, or by 0.3 for an early metal's d and 0.7 for a metal's p."}, "notes": ["Our DFT code projects the states on free atoms' orbitals, made orthogonal by Löwdin's method, and our own script averages over energy, so counts and shares are approximate.", "A shell's centre is the mean energy of the middle 80% of its filled states, over all its element's atoms, and its marks are the means around their 10% and 90% points. Its count includes its share of the bonds, so a formally empty shell has one too.", "What a shell has below the lowest energy that is counted, as in the 2s bands of N, O and F, is left out, so its count can be short.", "Energies are from the valence-band top, and states are counted down to −12 eV, or −17 for Rb 4p and Pb 6s. A shell may have gaps between its marks, so its centre is a mean and needn't be a level. Weight in a distant band can pull a mark far out, and the centre too.", "The shares of the highest filled and the lowest empty state are means over any states that are degenerate with them. Those within 0.3 eV can differ, since a flatter band nearby can outweigh that state.", "The rest of the states lies in shells that aren't named, such as most elements' outer s, or in no orbital, as between the atoms. Most metals' empty p shells aren't projected on, so their neighbours' counts and shares take in part of that weight.", "These states are calculated without spin–orbit coupling, which would split Pb 6p and Rb 4p.", "The remaining notes are on the crystal's structure and ground state.", "Without spin–orbit coupling, the gap in r²SCAN of a halide of Tl or Pb is typically about 10% too narrow.", "With spin–orbit coupling a gap in r²SCAN is usually too narrow, so it needn't be nearer the real one than the gap without."], "values": {"filled_shells": {"Rb 4p": {"electrons_per_atom": 6.0, "centre_eV": -8.11, "lower_mark_eV": -8.2, "upper_mark_eV": -7.9}, "Pb 6s": {"electrons_per_atom": 1.8, "centre_eV": -4.97, "lower_mark_eV": -7.0, "upper_mark_eV": -0.5}, "Pb 6p": {"electrons_per_atom": 0.8, "centre_eV": -2.65, "lower_mark_eV": -4.0, "upper_mark_eV": -0.8}, "Cl 3p": {"electrons_per_atom": 5.7, "centre_eV": -0.4, "lower_mark_eV": -1.1, "upper_mark_eV": -0.1}, "F 2p": {"electrons_per_atom": 5.6, "centre_eV": -2.72, "lower_mark_eV": -4.6, "upper_mark_eV": -1.9}}, "shares_within_0.3_eV_of_the_valence_band_top_percent": {"Cl 3p": 83, "Pb 6s": 8, "F 2p": 7, "Pb 6p": 1, "the rest": 1}, "shares_within_0.3_eV_of_the_conduction_band_bottom_percent": {"Pb 6p": 75, "Cl 3p": 4, "F 2p": 1, "the rest": 19}, "shares_of_the_highest_filled_state_percent": {"Cl 3p": 69, "Pb 6s": 15, "F 2p": 14, "Pb 6p": 1, "the rest": 1}, "shares_of_the_lowest_empty_state_percent": {"Pb 6p": 73, "Cl 3p": 4, "the rest": 22}}, "structure": {"cell": {"a": 6.081, "b": 13.311, "c": 5.716}, "sites": [["Rb", "4c", 0, 0.1243, 0.25], ["Pb", "4c", 0, 0.4028, 0.25], ["Cl", "4c", 0, 0.7474, 0.25], ["F", "8e", 0.2832, 0, 0]], "relaxed_in": "r²SCAN", "starting_structure": "a calculated one from the Open Quantum Materials Database"}, "ground_state": {"method": "r²SCAN", "program": "our DFT code", "energy_above_hull_meV_per_atom": 11, "magnetic_order": "none"}, "notes_on_the_results": {"notes": ["The highest energy at which Rb 4p holds most of the states is −7.99 eV, and the next band begins 0.85 eV above that."]}, "run_times": {"this_property": ["Our DFT code, r²SCAN single point with density of states (10 atoms, 5×5×5 k-mesh, 10×10×10 k-mesh for the density of states): 22 s on 16 vCPUs (Intel Xeon)."]}}